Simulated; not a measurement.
{"conductor": "Mo3Al (A15)", "space_group": "Pm-3n (223)", "shape": "a free-standing (100) film with both faces ending in Al and Mo", "atoms_in_the_bare_cut's_repeat": "Al5Mo14", "nominal_thickness_nm_at_r²SCAN's_lattice": 1.18, "series": ["The (100) films of Mo3Al (A15) with both faces ending in Al and Mo", "Conductors' bare films of about 1.15 nm in thickness"], "about": "The ballistic conductance counts the channels that are open along the current, with the atoms at rest. It's the most that this perfect periodic structure could pass, with ideal contacts, and isn't a resistivity: a real line conducts far less once it's longer than a mean free path, and roughness can scatter its surface's states most.", "method": "Plane-wave PAW DFT in VASP, in r²SCAN, PBEsol, RPBE and PBEsol+SOC, at 450 eV, with the datasets Al and Mo_pv, about 15 Å of vacuum and no dipole correction. The structure is r²SCAN's, and in PBEsol and RPBE it's scaled evenly to that method's own bulk volume, without being relaxed again. PBEsol+SOC adds spin–orbit coupling to PBEsol's converged potential, without further self-consistency. The self-consistent run, which gives the work function, has a Gaussian smearing of 0.06 eV, and k-points that span 60 Å or more. In its fixed potential we took the bands and their slopes at 100 k-points in r²SCAN. Our own script then continued each level linearly across its cell of that mesh, found the chemical potential at 300 K, and averaged the number of open channels over the electrons' energies. The bulk's values are calculated likewise, along the same direction. The nominal thickness is that of a layer that holds the conductor's atoms at the bulk's mean volume for an atom. The excess energy is at 0 K, over as much of the bulk crystal as its atoms make, with the rest as Al metal. That is a lower bound, as the conductor may form a richer compound before it can stand beside that element. 1 fΩ m² is 10⁻¹⁵ Ω m², and one quantum is 77.5 µS.", "structure_found_by": "It's a flat cut through the crystal. It keeps r²SCAN's bulk lattice along its plane, in the shortest repeat. PBEsol relaxed all its atoms, both as cut and from a shaken start with no symmetry. The shaken one ended no lower, to within 7 meV, so r²SCAN then relaxed the other. Longer repeats and other packings weren't searched, so it needn't be the lowest form, and a real film might reconstruct or break up. r²SCAN's relaxation has 0.1 eV of smearing, and k-points that span 40 Å or more. With those it also tried a start with parallel moments and one with mixed signs. No moment of 0.1 μB stayed that lowers the cell by 3 meV, so the final runs start with no spin.", "tests": "Our sums gave free electrons' exact conductance within 1% in one, two and three dimensions, but they can miscount at a node or a small gap, usually upwards, unless the mesh there is very fine. Several metals' bulk conductances are within about 1% of those that a second code, our DFT code, gave by another method, and CoSi's and CuAl2's within 3%. A finer mesh moved most tested bulks' by at most about 1%. In seven films, of Cu, Ru, Mo, NiAl, MoP, CoSi and NbAs, a cutoff of 600 eV, 5 Å more vacuum, denser k-points or a finer mesh for the bands moved r²SCAN's conductance by at most 1.1%, its excess energy by 0.4% and its work function by 0.03 eV (0.7%). ", "lab_check": "The conductance hasn't been checked against measurements. The work functions missed our check, on 24 clean faces of ten elements, in films of 1.5 nm or more, against Derry, Kern and Worth's recommended values (as arXiv:1902.07811 quotes them). On average r²SCAN's were 0.28 eV (5.9%) off, PBEsol's 0.20 eV (4.2%) and RPBE's 0.41 eV (8.7%), mostly too low, where our mark was 5%. Their changes between faces were 38 to 43% off, against a mark of 35%, though about 89% had the right sign.", "results": {"r²SCAN": {"ballistic_conductance_along": {"[010]": {"in_quanta_of_2e2_over_h_per_nm_of_width": 8.76, "per_area_of_the_cross_section_per_fOhm_m2": 0.577, "the_bulk's_per_fOhm_m2": 0.575, "over_the_bulk's": 1.0, "quanta_with_the_chemical_potential_shifted_by_eV": {"-0.2": 9.84, "-0.1": 9.38, "+0.1": 8.63, "+0.2": 9.21}, "conductivity_over_the_bulk's_if_all_states_had_one_lifetime": 0.727}, "[001]": {"in_quanta_of_2e2_over_h_per_nm_of_width": 12.4, "per_area_of_the_cross_section_per_fOhm_m2": 0.815, "the_bulk's_per_fOhm_m2": 0.575, "over_the_bulk's": 1.42, "quanta_with_the_chemical_potential_shifted_by_eV": {"-0.2": 10.4, "-0.1": 12.0, "+0.1": 12.2, "+0.2": 12.0}, "conductivity_over_the_bulk's_if_all_states_had_one_lifetime": 1.34}}, "density_of_states_at_the_chemical_potential_per_eV_and_atom_of_the_conductor": 0.699, "the_bulk's_density_of_states": 0.425, "work_function_eV": 4.67, "excess_energy_eV_per_atom": 0.44, "excess_energy_per_nominal_surface_J_m2": 2.73}, "PBEsol": {"lengths_scaled_by": 0.9939, "ballistic_conductance_along": {"[010]": {"in_quanta_of_2e2_over_h_per_nm_of_width": 8.95, "per_area_of_the_cross_section_per_fOhm_m2": 0.593, "the_bulk's_per_fOhm_m2": 0.556, "over_the_bulk's": 1.07, "quanta_with_the_chemical_potential_shifted_by_eV": {"-0.2": 9.56, "-0.1": 9.29, "+0.1": 8.71, "+0.2": 9.11}, "conductivity_over_the_bulk's_if_all_states_had_one_lifetime": 0.735}, "[001]": {"in_quanta_of_2e2_over_h_per_nm_of_width": 12.4, "per_area_of_the_cross_section_per_fOhm_m2": 0.82, "the_bulk's_per_fOhm_m2": 0.556, "over_the_bulk's": 1.47, "quanta_with_the_chemical_potential_shifted_by_eV": {"-0.2": 11.9, "-0.1": 12.0, "+0.1": 12.2, "+0.2": 11.9}, "conductivity_over_the_bulk's_if_all_states_had_one_lifetime": 1.33}}, "density_of_states_at_the_chemical_potential_per_eV_and_atom_of_the_conductor": 0.752, "the_bulk's_density_of_states": 0.406, "work_function_eV": 4.72, "excess_energy_eV_per_atom": 0.45, "excess_energy_per_nominal_surface_J_m2": 2.83}, "RPBE": {"lengths_scaled_by": 1.0081, "ballistic_conductance_along": {"[010]": {"in_quanta_of_2e2_over_h_per_nm_of_width": 8.67, "per_area_of_the_cross_section_per_fOhm_m2": 0.567, "the_bulk's_per_fOhm_m2": 0.564, "over_the_bulk's": 1.01, "quanta_with_the_chemical_potential_shifted_by_eV": {"-0.2": 9.7, "-0.1": 9.47, "+0.1": 8.18, "+0.2": 8.83}, "conductivity_over_the_bulk's_if_all_states_had_one_lifetime": 0.714}, "[001]": {"in_quanta_of_2e2_over_h_per_nm_of_width": 12.4, "per_area_of_the_cross_section_per_fOhm_m2": 0.808, "the_bulk's_per_fOhm_m2": 0.564, "over_the_bulk's": 1.43, "quanta_with_the_chemical_potential_shifted_by_eV": {"-0.2": 10.5, "-0.1": 11.9, "+0.1": 12.1, "+0.2": 11.8}, "conductivity_over_the_bulk's_if_all_states_had_one_lifetime": 1.36}}, "density_of_states_at_the_chemical_potential_per_eV_and_atom_of_the_conductor": 0.779, "the_bulk's_density_of_states": 0.461, "work_function_eV": 4.48, "excess_energy_eV_per_atom": 0.389, "excess_energy_per_nominal_surface_J_m2": 2.38}, "PBEsol+SOC": {"lengths_scaled_by": 0.9939, "ballistic_conductance_along": {"[010]": {"in_quanta_of_2e2_over_h_per_nm_of_width": 8.45, "per_area_of_the_cross_section_per_fOhm_m2": 0.56, "the_bulk's_per_fOhm_m2": 0.554, "over_the_bulk's": 1.01, "quanta_with_the_chemical_potential_shifted_by_eV": {"-0.2": 8.47, "-0.1": 8.6, "+0.1": 8.19, "+0.2": 8.68}, "conductivity_over_the_bulk's_if_all_states_had_one_lifetime": 0.667}, "[001]": {"in_quanta_of_2e2_over_h_per_nm_of_width": 12.2, "per_area_of_the_cross_section_per_fOhm_m2": 0.808, "the_bulk's_per_fOhm_m2": 0.554, "over_the_bulk's": 1.46, "quanta_with_the_chemical_potential_shifted_by_eV": {"-0.2": 11.2, "-0.1": 11.7, "+0.1": 12.1, "+0.2": 11.9}, "conductivity_over_the_bulk's_if_all_states_had_one_lifetime": 1.3}}, "density_of_states_at_the_chemical_potential_per_eV_and_atom_of_the_conductor": 0.747, "the_bulk's_density_of_states": 0.406}}, "agreement_on_the_conductance_per_area": {"[010]": {"range_across_methods_as_percent_of_their_mean": 6, "it_is": "within 3% of the bulk's in at least one method"}, "[001]": {"range_across_methods_as_percent_of_their_mean": 1, "it_is": "above the bulk's in every method"}}, "inside_the_film": {"about": "In r²SCAN. The shares of the conductance along [010] weigh each state by its projections on the atoms' spheres, which favour d orbitals.", "layers": 9, "spacings_of_the_top_layers_in_the_bulk_and_here_A": [[1.238, 1.03], [1.238, 1.363], [1.238, 1.183]], "percent_of_the_conductance_by_layer_from_the_top": [["AlMo2", 19.6], ["Mo", 9.8], ["AlMo2", 10.9], ["Mo", 5.4], ["AlMo2", 8.7], ["Mo", 5.4], ["AlMo2", 10.9], ["Mo", 9.8], ["AlMo2", 19.6]]}, "structure_in_r²SCAN": {"repeat_A": [[4.9501, 0.0, 0.0], [0.0, 4.9501, 0.0]], "currents'_directions": {"[010]": [1.0, 0.0, 0.0], "[001]": [0.0, 1.0, 0.0]}, "atoms_A": [["Mo", 2.475, 3.734, 7.691], ["Mo", 2.475, 1.216, 7.691], ["Al", 0.0, 0.0, 7.433], ["Mo", 0.0, 2.475, 8.635], ["Mo", 1.229, 0.0, 9.987], ["Mo", 3.722, 0.0, 9.987], ["Al", 2.475, 2.475, 10.021], ["Mo", 0.0, 2.475, 11.181], ["Mo", 2.475, 3.718, 12.45], ["Mo", 2.475, 1.232, 12.45], ["Al", 0.0, 0.0, 12.45], ["Mo", 0.0, 2.475, 13.719], ["Mo", 1.229, 0.0, 14.913], ["Mo", 3.722, 0.0, 14.913], ["Al", 2.475, 2.475, 14.879], ["Mo", 0.0, 2.475, 16.265], ["Mo", 2.475, 3.734, 17.209], ["Mo", 2.475, 1.216, 17.209], ["Al", 0.0, 0.0, 17.467]]}, "run_times": ["r²SCAN relaxation of a bulk crystal, in VASP, 4 runs (1 to 8 atoms): 12 to 125 s each on 16 vCPUs (AMD EPYC).", "r²SCAN bands of a bulk crystal, in VASP (8 atoms): 304 s on 32 vCPUs (AMD EPYC).", "PBEsol relaxation of a bulk crystal, in VASP, 4 runs (1 to 8 atoms): 6 to 59 s each on 16 vCPUs (AMD EPYC, Intel Xeon).", "PBEsol bands of a bulk crystal, in VASP (8 atoms): 100 s on 32 vCPUs (AMD EPYC).", "RPBE relaxation of a bulk crystal, in VASP, 4 runs (1 to 8 atoms): 6 to 46 s each on 16 vCPUs (AMD EPYC, Intel Xeon).", "RPBE bands of a bulk crystal, in VASP (8 atoms): 127 s on 32 vCPUs (Intel Xeon).", "PBEsol bands with spin–orbit coupling of a bulk crystal, in VASP (8 atoms): 457 s on 32 vCPUs (Intel Xeon).", "PBEsol relaxation of a film, in VASP, 2 runs (19 atoms): 683 to 1,990 s each on 16 vCPUs (AMD EPYC, Intel Xeon).", "r²SCAN relaxation of a film, in VASP (19 atoms): 2,027 s on 16 vCPUs (Intel Xeon).", "r²SCAN single point of a film, in VASP, 2 runs (19 atoms): 2,697 to 9,790 s each on 16 vCPUs (AMD EPYC, Intel Xeon).", "r²SCAN bands of a film, in VASP (19 atoms): 4,000 s on 16 vCPUs (AMD EPYC).", "r²SCAN single point of a bulk crystal, in VASP, 2 runs (1 to 8 atoms): 20 to 299 s each on 16 vCPUs (AMD EPYC).", "PBEsol bands of a film, in VASP (19 atoms): 1,315 s on 16 vCPUs (AMD EPYC).", "PBEsol single point of a bulk crystal, in VASP, 2 runs (1 to 8 atoms): 5 to 150 s each on 16 vCPUs (AMD EPYC, Intel Xeon).", "RPBE bands of a film, in VASP (19 atoms): 1,541 s on 16 vCPUs (Intel Xeon).", "RPBE single point of a bulk crystal, in VASP, 2 runs (1 to 8 atoms): 37 to 211 s each on 16 vCPUs (AMD EPYC).", "PBEsol bands with spin–orbit coupling of a film, in VASP (19 atoms): 5,819 s on 16 vCPUs (AMD EPYC)."]}